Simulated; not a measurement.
{"formula": "Al2Sn(BO3)2F2", "space_group": "I4_1/amd", "property": "point defect", "of": {"defect": "N on O's site", "site": ["O", "16h", 0, 0.0138, 0.8801]}, "method": {"name": "r²SCAN supercell at one k-point, searched from several starting structures in PBEsol, relaxed in VASP, given its energies by single points in our DFT code, corrected for its size, and set against HSE06's band edges", "program": "VASP 6.6.1 for the supercells' structures, with our DFT code for their energies, our DFT code for the band edges and the permittivity, and pydefect 0.10.1 for the correction", "known_error": "Twenty-four acceptors' levels were 0.26 eV from measured ones on average, and mostly too deep, and localised holes were up to 0.8 eV too deep; formation energies were 0.5 eV off for Schottky and Frenkel pairs, nearly all in halides, and a like calculation of neutral oxygen vacancies was 0.8 eV off. All those tests but the oxygen vacancies' had VASP's energies for the supercells, and not our DFT code's. The cells weren't relaxed again in our DFT code, which would usually change the energies only slightly. A capture's relaxation and emission peak are more sensitive to that."}, "notes": ["Charges from +1 to −1 were calculated, in a supercell of 52 atoms whose images lie 9.8 Å apart. There, at one mean-value k-point, away from Γ, VASP relaxed eleven defect structures with PBEsol, and then, with r²SCAN, the best at each charge that the defect held. A relaxation stops, often at its first step in the second functional, once it is predicted to gain under 4 meV more in the first or 8 meV in the second, and that gain is counted. One that runs out of steps may have up to 50 meV left. The size correction (after Kumagai and Oba) uses a static permittivity of 4.4 to 6.1 by axis. Of two sites it is on the one that is lowest at a charge of −1, by 0.45 eV in PBEsol. Its other charges were started only there, and on another site its levels may differ.", "The remaining notes are on the crystal's structure and ground state.", "The gap in r²SCAN is typically 20 to 30% too narrow, by our tests."], "caution": "Some of these results are doubtful; see the notes after them.", "values": {"host_band_gap_eV": 5.33, "stable_charges": [0, -1], "further_charges_may_be_stable": true, "transition_levels": [{"charges": "0/-1", "above_valence_band_eV": 2.21, "below_conduction_band_eV": 3.13, "kind": "hole localised at the defect"}], "formation_energy_with_fermi_level_at_valence_band_top_eV": {"0": 2.49, "-1": 4.69}, "formation_energy_with_fermi_level_in_mid_gap_eV": 2.03, "growth_for_these_energies": {"favours_the_defect": "most", "chemical_potentials_from_elements_at_0_K_eV": {"N": -1.03, "O": -2.94}, "in_equilibrium_with": ["N₂ gas at 1000 K and 1 bar", "elemental Sn", "solid AlF₃ from the Materials Project", "solid Al₆(BO₃)₅F₃ from the Materials Project", "solid AlB₄O₆N from our own calculations"]}, "unpaired_electrons": {"0": 1, "-1": 0}, "capture_of_a_carrier": {"charge_before": 0, "captures": "electron", "zero_phonon_line_eV": 3.12, "relaxation_energy_eV": 1.8, "mean_phonon_energy_meV": 80, "huang_rhys_factor": null, "classical_barrier_to_nonradiative_capture_eV": 0.25, "emission_peak_if_radiative_eV": 1.33, "emission_width_at_300_K_eV": 0.93}}, "structure": {"origin_choice": 2, "cell": {"a": 11.868, "c": 10.301}, "sites": [["Al", "16f", 0.1229, 0, 0], ["Sn", "8e", 0, 0.25, 0.1565], ["B", "16h", 0, 0.0851, 0.7761], ["O", "16h", 0, 0.0138, 0.8801], ["O", "32i", 0.0957, 0.1276, 0.72], ["F", "16g", 0.2294, 0.4794, 0.875]], "relaxed_in": "r²SCAN", "starting_structure": "a measured one from the Crystallography Open Database"}, "ground_state": {"method": "r²SCAN", "program": "our DFT code", "energy_above_hull_meV_per_atom": 0, "magnetic_order": "none"}, "notes_on_the_results": {"notes": ["Aligned by the mean electrostatic potential, HSE06's valence-band top lies 0.44 eV below r²SCAN's, and its conduction-band bottom 0.20 eV above r²SCAN's, whose gap is 4.68 eV with the supercell's settings. These values leave out spin–orbit coupling, which narrows the ground state's gap by 0.02 eV. Unless it is said below, a deep level stays put while those edges move, so its depth changes by that edge's shift.", "The formation energies and levels are from single points in our DFT code with r²SCAN, at the same k-point, on the structures that VASP relaxed: the perfect cell's and the defect's at charges of +1, 0 and −1, and also as the trapped hole distorts it. The elements' energies are our DFT code's too, as the chemical potentials are. The structures, the spins, the orbitals that decide which states count and the relaxation that follows a capture are VASP's. So are r²SCAN's own gap and band edges above, and the energy by which the perfect crystal traps a carrier, which therefore compares only roughly with the energies here.", "At the level (0/−1) the hole is localised on a single N (one with 2 Al, 1 B and 1 Sn neighbours). Its energy is taken from the orbital that it empties, in the distorted cell with that orbital filled, since r²SCAN would spread it out, and moves with the valence-band top from r²SCAN to HSE06. It isn't known whether the defect can turn positive, since no starting structure put a second hole into the first one's distortion.", "At a charge of −1, it has 1 B at 1.41 Å and 2 Al at 1.94 Å, where O had 1 B at 1.37 Å and 2 Al at 1.92 Å, and one Sn atom has moved 0.8 Å towards the defect's site. At a charge of 0 the defect has the localised hole. 68% of its orbital is on one N, with 6% on one B nearby. The N's bond to B, of 1.41 Å, lengthens by 0.02 Å, its 2 bonds to Al, of 1.94 Å, shorten by 0.02 Å, and its bond to Sn, of 2.22 Å, lengthens by 1.10 Å. The N moves 0.44 Å relative to those neighbours.", "At a charge of 0 the defect can capture an electron from the conduction-band bottom, which frees 3.12 eV. The atoms then move, by 10.0 amu^½ Å in mass-weighted distance, and give 1.80 eV to phonons, so the emission peaks at 1.33 eV. Of that relaxation, 0.60 eV is the correction for the cell's size, mostly for the ions' polarisation beyond it. The motion and its forces are only those within the cell. By the forces that set off that motion, the phonons' mean energy is 80 meV, and so the Huang–Rhys factor is 22. That makes the band 0.89 eV wide at half its height in the cold, and 0.93 eV at 300 K. The two states' parabolas cross 0.25 eV up, which is the classical barrier to capture without light. Any error in HSE06's gap passes into these energies. Stiff modes rule the phonons' mean energy, and far softer ones the atoms' motion, so that Huang–Rhys factor can't be trusted. The electron is taken from its band's edge, though by this method it first traps itself in this crystal, by 0.88 eV, which would lower the zero-phonon line by as much. In our tests in GaN, this method's emission peaks were 0.15 to 0.9 eV too low.", "By this method a hole also traps itself in the perfect crystal, by 0.97 eV, so no more than the rest of its depth binds it to the defect.", "F₂, N₂ and O₂ are taken as no richer than at 1000 K and 1 bar, and all else is at 0 K. With the Fermi level less than 0.64 eV below the conduction-band bottom its energy is below zero, so it would form until it had pushed the Fermi level back.", "Only the nearest neighbours are listed, so longer bonds may be left out. HSE06 often makes so wide a gap too narrow, by a few tenths of an eV or, in the widest, by over 2 eV, so levels may lie further from one edge or both than is given, and one just inside the true gap may be missed. The edges' error also passes into the formation energies of charged states, and of those with a shallow or localised carrier."]}, "run_times": {"this_property": ["Our DFT code, r²SCAN single point (52 atoms, 3×3×3 k-mesh): 24 s on 4 vCPUs (AMD EPYC).", "Our DFT code, HSE06 single point (52 atoms, 2×2×2 k-mesh): 1.7 min on 16 vCPUs (AMD EPYC).", "Our DFT code, r²SCAN single point with band energies (52 atoms, 3×3×3 k-mesh, bands at 4 k-points): 11 s on 16 vCPUs (AMD EPYC).", "Our DFT code, r²SCAN DFPT Γ-point phonons, permittivity and Born charges with their ground state (52 atoms, 3×3×3 k-mesh, further k-points of its own for the field's response): 2.6 min on 16 vCPUs (AMD EPYC).", "pydefect, finite-size charge corrections, 21 runs: 2 to 4 s each on 4 vCPUs (AMD EPYC), summing to 60 s.", "Our DFT code, r²SCAN single point, 5 runs (52 atoms, 1 k-point): from 14 s to 31 s (spin-polarised, charged cell) on 4 vCPUs (Intel Xeon), summing to 1.8 min.", "Our DFT code, r²SCAN single point with band energies (52 atoms, 3×3×3 k-mesh, bands at 11 k-points): 39 s on 4 vCPUs (Intel Xeon).", "Its runs, timed or not, include those on the perfect crystal, and any on an element, but not those behind its hull of competing phases."]}}